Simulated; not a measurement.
{"property": "adsorption energy", "adsorbate": "C2H2", "adsorbate_name": "acetylene", "adsorbate_formula": "C2H2", "surface": "bare TiN(100)", "series": ["Adsorption of the C2 hydrocarbons on bare TiN(100), changing the order of the C–C bond", "Adsorption of C2H2 on the metals, nitrides and oxides that meet in selective deposition, changing the surface"], "definition": "The energy of the slab with one adsorbate, less those of the relaxed clean slab and the free adsorbate, so that a negative one means binding. It has no zero-point, thermal or spin–orbit term.", "method": "Plane-wave PAW DFT, with a dipole correction and Gaussian smearing of 0.2 eV, extrapolated to none. r²SCAN+rVV10 relaxed the slabs at a cutoff of 570 eV with a shifted 2×2 mesh, and their energies are single points with a Γ-centred 3×3 mesh. rev-vdW-DF2, vdW-DF2 and RPBE each relaxed the lowest structure and its references again, with no search of its own (so a looser form may be lower in it) and with the slab scaled to its own lattice, at 510 eV (570 for vdW-DF2). The free adsorbate is in a box, at Γ with 0.01 eV of smearing. The DFT code's cutoffs are the middle of a smooth edge, and its single points have its search for lower electronic states. The slab's runs have no spin.", "slab": "The slab was cut from the bulk crystal, with 4 atomic layers. The lowest 2 are held at the bulk's places. Its cell has 52 Ti and 52 N, and one adsorbate on one side, which is 0.86 per nm².", "search": "The learned potential PET-MAD with D3 and another learned potential proposed poses from 208 starts and 48 further moves. DFT took a few steps in 10 trials, and went on to relax 4. The search was for the whole molecule, and didn't look for its reactions, whose products may lie much lower. Starts were put in contact, so a barrier may lie between the gas and a structure here.", "known_errors": "Against 5 measured energies of small molecules on RuO₂, IrO₂ and TiN, r²SCAN+rVV10 failed our check. It missed them by 0.47 eV on average (41% of their mean), mostly binding too strongly. The other methods' errors in the energies were 31% in rev-vdW-DF2, 17% in vdW-DF2 and 36% in RPBE. Against the RPA on its own structures, on Cu, Ru, Mo and TiN, r²SCAN+rVV10 bound molecules more strongly by 0.42 eV on average (44%, in 38 cases), and atoms and radicals by 0.45 eV (12%, in 17). rev-vdW-DF2 did so by 21% and 13%. In 70 random cases, two searches that were at least as thorough as this one differed by over 0.05 eV in five (by up to 1.2 eV, or about 50%), and in a sixth only one of them found a minimum with the molecule whole. So a lower structure is missed in a few per cent or more. In 25 cases, 1.3 to 2 times the area moved the energy by 0.02 eV on average (1%), and 0.19 at most. On ten metallic faces two more held layers moved CO's and O's energies by 0.06 eV on average (2%), and by 0.13 at most. ", "adsorption_energy_eV": {"r²SCAN+rVV10": -0.97, "rev-vdW-DF2": -0.61, "vdW-DF2": -0.56, "RPBE": -0.14}, "agreement": "The 4 functionals agree on the sign. They span 0.83 eV, or 86% of r²SCAN+rVV10's value.", "in_r²SCAN+rVV10": {"geometry": {"about": "A bond here is a distance within 0.4 Å of the sum of two covalent radii, or 0.3 Å with H.", "binding": "2 of its C are each bonded to 1 Ti of the surface.", "bonds_to_the_surface": {"adsorbate C (which had bonds to 1 C and 1 H) to surface Ti (which had 5 N among its neighbours)": {"ang": [2.15, 2.16], "bond_index_ICOBI": [0.76, 0.76]}}, "height_of_its_lowest_C_over_the_outermost_N_and_Ti_ang": 2.19, "its_most_changed_bonds_free_and_adsorbed_ang": {"C–C": [[1.198, 1.348]], "C–H": [[1.062, 1.101], [1.063, 1.101]]}, "largest_move_in_the_slab_but_for_H_ang": {"Ti": 0.28}, "shortest_distance_to_its_periodic_images_ang": 8.83}, "parts_of_the_energy_eV": {"straining_the_slab": 1.26, "straining_the_adsorbate": 2.75, "joining_the_two_in_those_shapes": -4.98}, "rVV10's_term_within_the_whole_eV": -0.18, "bader_charges_e": {"warning": "Some basins in these runs were ill defined or lay off the nuclei, so these charges are less sure than usual.", "net_on_the_adsorbate's_atoms": -0.98, "at_its_closest_bonds_before_and_after": {"adsorbate C (which had bonds to 1 C and 1 H)": [-0.16, -0.47], "surface Ti (which had 5 N among its neighbours)": [1.84, 1.94]}}, "dipole_of_the_free_adsorbate_debye": 0.0, "work_function_clean_and_covered_eV": [2.78, 3.43], "d_band_centre_of_the_clean_site_from_the_fermi_level_eV": {"Ti": 0.83}, "vibrations": {"about": "Harmonic and unscaled. The slab is fixed but for atoms bonded to the adsorbate (unless 6.5 or more times as heavy as their partner), so some modes are partly the slab's. The zero-point change is with all of it fixed. The adsorbed list has only modes with over 12% of their kinetic energy on the adsorbate. Modes against the surface are rough, and those under 100 cm⁻¹ aren't listed.", "free_per_cm": [3516, 3416, 2059, 767, 765, 632, 631], "adsorbed_per_cm": [2972, 2933, 1419, 1176, 958, 925, 469, 457, 451, 289, 260, 207, 196, 149, 140], "change_of_zero_point_energy_on_adsorption_eV": 0.03}, "other_relaxed_structures": [{"binding": "2 of its C are each bonded to 1 Ti of the surface. Within the slab 1 Ti–N bond opened.", "closest_bonds": ["adsorbate C (which had bonds to 1 C and 1 H) to surface Ti (which had 5 N among its neighbours), 2.04 Å", "adsorbate C (which had bonds to 1 C and 1 H) to surface Ti (which had 5 N among its neighbours), 2.04 Å"], "energy_from_the_same_zero_eV": -0.96}, {"binding": "1 of its C is bonded to 1 Ti of the surface; 1 of its C is bonded to 1 N of the surface.", "closest_bonds": ["adsorbate C (which had bonds to 1 C and 1 H) to surface Ti (which had 5 N among its neighbours), 2.17 Å", "adsorbate C (which had bonds to 1 C and 1 H) to surface N (which had bonds to 5 Ti), 1.44 Å"], "energy_from_the_same_zero_eV": -0.85}], "structure": {"about": "In Å, from the slab's nearest atom, with z along the outward normal.", "cell_ang": [[10.77, 0.0, 0.0], [0.0, 10.77, 0.0], [0.0, 0.0, 27.0]], "adsorbate": ["C -1.21 -1.80 1.99", "C -0.45 -0.68 1.99", "H -1.52 -2.27 2.94", "H -0.13 -0.21 2.94"], "nearest_atoms_of_the_slab": ["Ti 0.00 0.00 0.00", "Ti -1.66 -2.48 0.00", "N -2.12 -0.38 -0.26", "N 0.46 -2.10 -0.26", "N 2.07 0.41 -0.12", "N -0.42 2.07 -0.12", "N -3.73 -2.89 -0.12", "N -1.24 -4.55 -0.12", "Ti -4.15 -0.82 -0.28", "Ti 2.49 -1.66 -0.28", "Ti -2.49 1.66 -0.28", "Ti 0.83 -4.14 -0.28"]}}, "as_the_other_functionals_relaxed_it": {"rev-vdW-DF2": {"lattice_longer_by_percent": 0.1, "bond_from_its_C_to_Ti_ang": 2.17}, "vdW-DF2": {"lattice_longer_by_percent": 2.5, "bond_from_its_C_to_Ti_ang": 2.18}, "RPBE": {"lattice_longer_by_percent": 1.2, "bond_from_its_C_to_Ti_ang": 2.19}}, "orbital_levels_from_the_vacuum_eV": {"about": "An empty level within 1.2 eV of the vacuum is left out.", "r²SCAN+rVV10": {"free_adsorbate": {"highest_filled": -7.4}}}, "runs_below": "They are those on the slab with its adsorbate, and any that ran out of memory. The references' had like inputs, and are left out with their warnings. The first steps were stopped after six on purpose, which the DFT code can call a failure.", "run_times": ["relaxations with a learned potential, and not DFT (108 atoms): 16 s on one shared H100.", "search for poses with the learned potential PET-MAD-S 1.6.0 and D3 (108 atoms): 629 s on 16 vCPUs (Intel Xeon).", "r²SCAN+rVV10 first steps from several poses in the DFT code, 3 runs (108 atoms): 633 to 903 s each on 8 vCPUs (AMD EPYC, Intel Xeon).", "r²SCAN+rVV10 relaxation, 2 runs (108 atoms): 101 to 394 s each on 8 vCPUs (AMD EPYC).", "r²SCAN+rVV10 forces at displaced structures, for vibrations, in the DFT code (108 atoms): 2,377 s on 8 vCPUs (AMD EPYC).", "run in the DFT code that needed more memory, 2 runs: 362 to 793 s each on 8 vCPUs (AMD EPYC, Intel Xeon).", "r²SCAN+rVV10 single point (108 atoms): 258 s on 16 vCPUs (AMD EPYC).", "r²SCAN+rVV10 single point, 2 runs (108 atoms): 344 s each on 8 vCPUs (AMD EPYC).", "rev-vdW-DF2 relaxation (108 atoms): 127 s on 8 vCPUs (AMD EPYC).", "rev-vdW-DF2 single point (108 atoms): 74 s on 16 vCPUs (AMD EPYC).", "vdW-DF2 relaxation (108 atoms): 128 s on 8 vCPUs (AMD EPYC).", "vdW-DF2 single point (108 atoms): 101 s on 16 vCPUs (AMD EPYC).", "RPBE relaxation (108 atoms): 75 s on 8 vCPUs (AMD EPYC).", "RPBE single point (108 atoms): 55 s on 16 vCPUs (AMD EPYC)."]}